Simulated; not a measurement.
{"formula": "Ba2MnF6", "space_group": "I4/mmm", "property": "band gap and magnetic moments under pressure", "method": {"name": "r²SCAN+U (U = 1.7 eV on Mn), from cells of slightly less and more volume with the shape and atoms relaxed, at 0 K", "program": "dft", "known_error": "In our tests of r²SCAN on nine mostly stiff crystals without moments, the gap's dE/d ln V was on average 1.0 eV from the measured one and its dE/dP 7 meV per GPa, though a soft crystal's error per GPa can be many times that, and those tests say nothing of a magnet's slopes."}, "notes": ["The remaining notes are on the crystal's structure and ground state.", "In our tests on five chlorides and bromides, the gap in r²SCAN with a U was up to 1.5 eV too narrow. We have tested no fluoride, whose gap may be several eV too narrow.", "r²SCAN+U can choose the wrong magnetic order, or give one to a crystal that really has none."], "caution": "The crystal's structure or ground state is in some doubt; see the notes after the results.", "values": {"gap_slope_with_pressure_meV_per_GPa": 35.2, "gap_slope_with_log_volume_eV": -2.05, "least_direct_gap_slope_with_log_volume_eV": -2.07, "log_moment_slope_with_log_volume": 0.03, "hydrostatic_bulk_modulus_GPa": 58.3}, "structure": {"cell": {"a": 4.195, "c": 16.146}, "sites": [["Ba", "4e", 0, 0, 0.3456], ["Mn", "2a", 0, 0, 0], ["F", "4c", 0, 0.5, 0], ["F", "4d", 0, 0.5, 0.25], ["F", "4e", 0, 0, 0.1268]], "relaxed_in": "r²SCAN+U (U = 1.7 eV on Mn)", "starting_structure": "a calculated one from the Alexandria database"}, "ground_state": {"method": "r²SCAN+U", "program": "dft", "energy_above_hull_meV_per_atom": 23, "band_gap_eV": 4.14, "magnetic_order": "antiferromagnetic"}, "notes_on_the_results": {"notes": ["With 2% less and more volume (steps of 0.02 in ln V), and the shape and atoms relaxed, in the same magnetic order, the pressure changes by +1.22 and −1.11 GPa, which is a bulk modulus of 58.3 GPa. Each 1% of volume changes a by 0.19% and c by 0.62%.", "The r²SCAN+U gap changes by +42 meV when squeezed and by −40 meV when stretched, so dE/d ln V is −2.05 eV and dE/dP is 35.2 meV per GPa.", "The least direct gap changes by +42 meV when squeezed and by −41 meV when stretched, so its dE/d ln V is −2.07 eV and its dE/dP is 35.4 meV per GPa.", "The integral of the spin density's size, which is 0.54 μB per atom, changes by −0.06% when squeezed and by +0.06% when stretched, so d ln m/d ln V is 0.03.", "The remaining notes are on the crystal's structure and ground state.", "Another structure of this formula, one from Alexandria in space group P-3m1, lies 11 meV per atom below the crystal."]}, "run_times": {"this_property": ["r²SCAN+U relaxation in a fixed cell, 8 runs (18 atoms, 160 k-points, spin-polarised): from 14 s (4 steps) to 80 s (3 steps) on 16 vCPUs (AMD EPYC), summing to 4.9 min.", "r²SCAN+U single point with band energies, 3 runs (18 atoms, 160 k-points, bands at 53 k-points, spin-polarised): 19 to 48 s each on 16 vCPUs (AMD EPYC), summing to 86 s.", "Together these used 1.7 vCPU-hours."]}}